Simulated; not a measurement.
{"formula": "Ni2PdPtGe2", "space_group": "P4mm", "property": "orbital make-up of the electronic states", "method": {"name": "r²SCAN, with Löwdin's projections of the states", "program": "our DFT code", "known_error": "In our tests on 61 crystals, our DFT code and VASP agreed within 0.05 eV on a centre and 1 point on a share nine times in ten, but another choice of orbitals often changes a share by 10 to 60% of itself, and typically moves a centre by 0.1 eV, or by 0.3 for an early metal's d and 0.7 for a metal's p."}, "notes": ["Our DFT code projects the states on free atoms' orbitals, made orthogonal by Löwdin's method, and our own script averages over energy, so counts and shares are approximate.", "A shell's centre is the mean energy of the middle 80% of its filled states, over all its element's atoms, and its marks are the means around their 10% and 90% points. Its count includes its share of the bonds, so a formally empty shell has one too.", "Energies are from the Fermi level, and states are counted down to −12 eV, or −17 for Ge 4s and Ge 4p. A shell may have gaps between its marks, so its centre is a mean and needn't be a level. Weight in a distant band can pull a mark far out, and the centre too.", "Densities of states are of both spins, and are converged to about 5%, except beside narrow peaks and in dips. Those at the Fermi level are averaged over about 0.1 eV, so beside a steep edge they take in its tail.", "The rest of the states lies in shells that aren't named, such as most elements' outer s, or in no orbital, as between the atoms. Most metals' empty p shells aren't projected on, so their neighbours' counts and shares take in part of that weight.", "These states are calculated without spin–orbit coupling, which would split Pt 5d."], "values": {"filled_shells": {"Ni 3d": {"electrons_per_atom": 8.9, "centre_eV": -2.35, "lower_mark_eV": -4.4, "upper_mark_eV": -1.2}, "Pd 4d": {"electrons_per_atom": 9.3, "centre_eV": -3.79, "lower_mark_eV": -5.7, "upper_mark_eV": -2.0}, "Pt 5d": {"electrons_per_atom": 9.0, "centre_eV": -3.97, "lower_mark_eV": -6.1, "upper_mark_eV": -1.9}, "Ge 4s": {"electrons_per_atom": 1.4, "centre_eV": -10.15, "lower_mark_eV": -11.7, "upper_mark_eV": -3.8}, "Ge 4p": {"electrons_per_atom": 2.9, "centre_eV": -4.95, "lower_mark_eV": -7.2, "upper_mark_eV": -1.7}}, "states_at_the_fermi_level_per_eV_per_atom": 0.17, "mean_states_per_eV_per_atom_in_ranges_from_the_fermi_level": {"−1.5 to 0 eV": 0.59, "−0.3 to 0 eV": 0.12, "0 to 0.3 eV": 0.27, "0 to 1.5 eV": 0.42}, "shares_at_the_fermi_level_percent": {"Ni 3d": 37, "Ge 4p": 27, "Pd 4d": 11, "Pt 5d": 8, "Ge 4s": 7, "the rest": 9}, "states_at_the_fermi_level_per_eV_per_atom_of_its_element": {"Ni 3d": 0.19, "Pd 4d": 0.11, "Pt 5d": 0.084, "Ge 4s": 0.038, "Ge 4p": 0.14}}, "structure": {"cell": {"a": 3.625, "c": 6.176}, "sites": [["Ni", "2c", 0.5, 0, 0], ["Pd", "1a", 0, 0, 0.3591], ["Pt", "1b", 0.5, 0.5, 0.6428], ["Ge", "1a", 0, 0, 0.7533], ["Ge", "1b", 0.5, 0.5, 0.2452]], "relaxed_in": "r²SCAN", "starting_structure": "a calculated one from the Open Quantum Materials Database"}, "ground_state": {"method": "r²SCAN", "program": "our DFT code", "energy_above_hull_meV_per_atom": 0, "magnetic_order": "none"}, "notes_on_the_results": {"notes": ["Within 1.5 eV of the Fermi level the density of states, per eV and atom and averaged over about 0.1 eV, is highest (2.31) at the lower end of that range. Within 1.5 eV of the Fermi level it is lowest (0.11) at −0.25 eV."]}, "run_times": {"this_property": ["Our DFT code, r²SCAN single point with density of states (6 atoms, 600 k-points, 3,564-point k-mesh for the density of states): 71 s on 4 vCPUs (AMD EPYC)."]}}